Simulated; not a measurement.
{"property": "migration barrier of a dopant or an impurity", "host": "Al2O3", "host_structure": "corundum", "guest": "V", "defect": "interstitial V", "charge": 2, "unpaired_electrons": 3, "choice_of_charge": "A rough first look in r²SCAN tried the charges +5, +4, +3 and +2. This one was taken as the lowest of those over part of the gap. It needn't be the stable one at a given Fermi level.", "definition": "The highest point of the lowest path that was found on which the guest can travel without end in at least one direction, counted from the defect's lowest form (a form is a relaxed local minimum), at a fixed charge and spin. As for diffusion in equilibrium, the path needn't pass through that form, though a guest that starts there has to get out of it first. The guest may take a host atom's site while that atom stays beside it (within 3.3 Å for the lowest form, unless the path has a lower one, and about 4.7 Å on the way, or 0.3 Å more in the larger cell). It leaves out the energy to form the defect, and any trapping at others.", "method": "Plane-wave PAW DFT in our DFT code, on the host's r²SCAN lattice, with the supercell fixed and all atoms free. Forms were relaxed from many starts and joined by climbing-image elastic bands, in r²SCAN at 420 eV, in 80 sites with one mean-value k-point. The search then went on from its low forms and hops in 270 sites with the Γ point. In all it took 166 relaxations and 158 bands in r²SCAN. r²SCAN's barrier is from single points on the deciding structures, at 520 eV with one mean-value k-point. HSE06's adds to each of those the change from r²SCAN to HSE06 in the 80-site cell, where both relaxed the forms and the bands. HSE06 had no search of its own. The number of unpaired electrons was held, and a path on which it changes could be lower. A charged cell has a uniform background, and no correction, which would nearly cancel in a barrier. There is no zero-point, thermal, spin–orbit or added dispersion term.", "known_errors": "Against measured barriers of interstitials, r²SCAN missed 13 in covalent semiconductors, mostly silicon, by 0.11 eV on average (at worst 0.75 too low); 5 of H, Li and He in TiO₂, SnO₂ and In₂O₃ by 0.42 eV on average (at worst 1.15 too low); and 10 loosely measured ones, most in nitrides, by 0.43 eV on average (at worst 1.15 too low). HSE06 did about as well. None was of a halogen or in HfO₂, ZrO₂ or Al₂O₃, and a measured barrier can include trapping or be along a harder direction. The search can miss a lower form or path. A second one, with other random starts and twice the effort, moved 3 of 97 barriers by over 0.1 eV. VASP, on the same structures, came within 0.02 eV of 18 r²SCAN barriers of closed-shell defects in hosts with a gap, on average, and 0.11 at worst.", "migration_barrier_eV": {"r2SCAN": 3.46, "HSE06": 3.35}, "r2SCAN_barrier_is_for_travel": "along [0 0 1]", "directions": {"about": "These are r²SCAN's as relaxed, and those by extent count from form A. Directions and planes are in the conventional cell, and stand for their equivalents, which together may span more dimensions than one path does. All but the lowest had a lighter search, and so are upper bounds.", "r2SCAN_barriers_by_extent_of_travel_eV": {"along [0 0 1]": 3.46, "in all three dimensions": 3.61}}, "path": {"about": "Structures and energies here are r²SCAN's as relaxed, before the final single points, and energies count from form A. A letter stands for all of a form's copies by symmetry, and a hop may be taken either way. Up to five of the lowest forms are listed, with those on the path. Other atoms than those named may lie well off their sites.", "forms": {"A": {"r2SCAN_energy_eV": 0.0, "is": "V between the sites. Nearest to the guest are 6 O at 2.00 to 2.01 Å and 2 Al at 2.29 Å."}, "B": {"r2SCAN_energy_eV": 0.32, "is": "V 0.3 Å from a site of Al, with a displaced Al atom 2.2 Å from it. Nearest to the guest are 6 O at 1.96 to 2.09 Å and 1 Al at 2.25 Å."}, "C": {"r2SCAN_energy_eV": 0.41, "is": "V on a site of Al, with a displaced Al atom 2.8 Å from it. Nearest to the guest are 6 O at 1.99 to 2.13 Å."}, "D": {"r2SCAN_energy_eV": 1.67, "is": "V between the sites. Nearest to the guest are 6 O at 1.99 to 2.04 Å and 2 Al at 2.30 Å."}, "E": {"r2SCAN_energy_eV": 1.79, "is": "V 0.4 Å from a site of Al, with a displaced Al atom 2.3 Å from it. Nearest to the guest are 6 O at 1.94 to 2.08 Å and 1 Al at 2.29 Å."}, "F": {"r2SCAN_energy_eV": 1.86, "is": "V between the sites, with a displaced Al atom 3.3 Å from it. Nearest to the guest are 6 O at 1.97 to 2.18 Å."}}, "hops": [{"hop": 1, "between": ["A", "F"], "largest_moves": "Al by 2.7 Å", "r2SCAN_energies_along_it_eV": [0.0, 0.62, 2.17, 2.89, 3.23, 2.64, 1.86]}, {"hop": 2, "between": ["F", "C"], "largest_moves": "V by 1.6 Å", "r2SCAN_energies_along_it_eV": [1.86, 2.58, 2.02, 0.78, 0.41]}, {"hop": 3, "between": ["C", "E"], "largest_moves": "Al by 2.7 Å", "r2SCAN_energies_along_it_eV": [0.41, 1.51, 3.14, 3.46, 2.98, 2.14, 1.79], "is_the_highest": true}, {"hop": 4, "between": ["B", "E"], "largest_moves": "Al by 1.5 Å", "r2SCAN_energies_along_it_eV": [0.32, 1.22, 2.13, 1.93, 1.79]}, {"hop": 5, "between": ["B", "B"], "largest_moves": "V by 2.0 Å, Al by 1.7 Å and Al by 1.7 Å", "r2SCAN_energies_along_it_eV": [0.32, 1.09, 1.97, 2.18, 2.78, 2.19, 1.97, 1.11, 0.32]}], "a_sequence_of_hops_that_repeats": [1, 2, 3, 4, 5, 4, 3, 2, 1], "at_the_highest_saddle": "Nearest to the guest are 6 O at 1.98 to 2.07 Å."}, "other_spins_with_energies_over_this_lowest_form": [{"unpaired_electrons": 1, "lowest_form_eV": {"r2SCAN_in_the_smaller_cell": 0.71}, "top_of_its_path_eV": {"r2SCAN_in_the_smaller_cell": 4.24}}], "r2SCAN_as_relaxed_by_sites_in_the_supercell_eV": {"80": 3.47, "270": 3.46, "80, for the larger cell's form and saddle": 3.47}, "structures": {"about": "The cells are the host's r²SCAN ones. The atoms are those within 4.5 Å of the guest, in Å from it, as r²SCAN relaxed them. The saddle needn't lie beside the lowest form.", "space_group": "R-3c (167)", "conventional_cell_ang": [[4.759, 0.0, 0.0], [-2.379, 4.121, 0.0], [0.0, 0.0, 12.995]], "supercell_ang": [[-7.138, -12.364, 0.0], [-7.138, 12.364, 0.0], [0.0, -8.242, -12.995]], "lowest_form": ["V 0.00 0.00 0.00", "O -0.88 1.40 1.13", "O -1.65 -0.06 -1.13", "O -0.77 -1.46 1.13", "O 0.88 -1.40 -1.13", "O 0.77 1.46 -1.13", "O 1.65 0.06 1.13", "Al 0.00 0.00 2.29", "Al 0.00 0.00 -2.29", "Al 2.46 1.41 -0.25", "Al -0.01 -2.83 -0.25", "Al 2.45 -1.42 0.25", "Al -2.46 -1.41 0.25", "Al 0.01 2.84 0.25", "Al -2.45 1.42 -0.25", "O -3.09 0.12 1.08", "O 1.65 2.62 1.07", "O 3.09 -0.12 -1.08", "O -1.44 2.74 -1.08", "O -1.65 -2.62 -1.08", "O 1.44 -2.74 1.08", "O -0.76 -1.27 -3.33", "O 0.72 -1.29 3.33", "O -1.48 0.03 3.33", "O 1.48 -0.03 -3.33", "O 0.76 1.27 3.33", "O -0.72 1.29 -3.33", "Al 2.41 -1.39 -2.43", "Al 0.00 2.78 -2.43", "Al 2.41 1.39 2.43", "Al 0.00 -2.78 2.43", "Al -2.41 -1.39 -2.43", "Al -2.41 1.39 2.43", "O 0.73 4.01 -1.08", "O -3.84 -1.37 -1.08", "O -3.11 2.64 1.08", "O -0.73 -4.01 1.08", "O 3.84 1.37 1.08", "O 3.11 -2.64 -1.08", "O -3.31 -2.77 1.09", "O -0.74 4.25 1.09", "O 3.31 2.77 -1.09", "O -4.05 1.49 -1.09", "O 0.74 -4.25 -1.09", "O 4.05 -1.49 1.09"], "highest_saddle": ["V 0.00 0.00 0.00", "O -1.49 0.00 1.31", "O -0.97 1.44 -1.00", "O 0.83 1.28 1.33", "O 1.89 0.03 -0.81", "O -0.59 -1.57 -1.18", "O 0.97 -1.42 1.15", "Al 1.11 -0.48 -2.21", "Al 0.00 0.03 2.61", "Al -2.35 1.36 0.35", "Al 2.43 1.41 0.43", "Al 0.05 -2.85 0.32", "Al 2.54 -1.52 -0.11", "O -3.04 0.05 -0.99", "O 1.71 2.56 -0.98", "Al 0.03 2.71 -1.80", "O 0.80 1.14 -2.96", "O 1.55 -2.78 -0.94", "Al -2.35 -1.42 -1.88", "Al -2.35 -1.42 2.05", "Al 0.03 2.76 2.06", "O -1.61 2.83 1.19", "O -1.58 -2.87 1.15", "O 3.29 -0.13 1.16", "Al -2.34 1.34 -2.31", "O -1.62 -0.15 -3.21", "Al 2.42 -1.42 2.32", "O -0.85 -1.42 3.35", "Al 2.62 1.45 -2.29", "Al -0.04 -2.92 -2.39", "O -0.71 1.48 3.40", "O 1.67 -0.16 3.42", "O 0.75 -1.56 -3.43", "O -3.10 2.62 -0.99", "O -0.67 -4.08 -1.00", "O 3.94 1.37 -0.96", "Al -0.12 -0.06 -4.28", "O -3.99 1.22 1.18", "O -3.98 -1.31 1.18", "O 0.98 4.09 1.17", "O 3.17 -2.78 1.13", "O -0.68 4.20 -0.99", "O 3.01 -0.11 -3.17", "O -3.24 -2.78 -1.00", "O -1.38 2.69 -3.20", "O 3.18 2.84 1.20", "O 0.99 -4.18 1.19", "O 4.14 -1.51 -0.90"]}, "warnings_in_any_run_including_those_set_aside": {"cutoff_below_recommended": "The cutoff of 420 eV is below the recommended 500 eV.", "changed_orbitals": "An atom's p, d or f electrons moved to other orbitals or atoms between two SCF runs.", "neb_electronic_states": "The barrier may be based on energies from two different electronic states.", "changed_spin": "The magnetic moment of an atom or the cell changed by 0.7 Bohr magnetons between two SCF runs.", "neb_end_point": "The last end point is at least 1.661 eV higher than another geometry on the same side of the energy maximum, so the barrier from this end point is underestimated."}, "run_times": ["a first look at one charge, with several r²SCAN relaxations side by side, in our DFT code (81 atoms): 285 s on 16 vCPUs (AMD EPYC).", "a stretch of the search, which is many r²SCAN relaxations and elastic bands, in our DFT code, 7 runs (81 to 271 atoms): 764 to 6,495 s each on 16 vCPUs (AMD EPYC, Intel Xeon).", "r²SCAN single point, in our DFT code, 6 runs (81 atoms): 11 to 19 s each on 16 vCPUs (AMD EPYC, Intel Xeon).", "r²SCAN single point, at the higher cutoff and on the finer mesh, in our DFT code, 3 runs (271 atoms): 86 to 122 s each on 16 vCPUs (AMD EPYC).", "relaxations in r²SCAN and then in HSE06, in our DFT code (81 atoms): 83 s on 16 vCPUs (AMD EPYC).", "elastic bands in r²SCAN and then in HSE06, with their ends' relaxations, in our DFT code, 2 runs (81 atoms): 399 to 723 s each on 16 vCPUs (AMD EPYC).", "HSE06 single point, in our DFT code (81 atoms): 54 s on 16 vCPUs (AMD EPYC)."]}